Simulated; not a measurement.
{"material": "TaPd₃ on GaAs(001)", "family": "metallic compounds on III–V and II–VI semiconductors", "design": {"semiconductor": "GaAs", "face": "(001)", "contact": "TaPd3"}, "name": "TaPd₃ on GaAs(001)", "semiconductor": "GaAs", "semiconductor_face": "(001)", "contact": "TaPd3", "contact_structure": "relaxed from COD 1523443", "contact_space_group": "I4/mmm", "spin": "none, so any magnetic order is left out", "terminating_element": null, "segregated_element": null, "method": "Periodic cells of alternating semiconductor and contact, each with two interfaces and its own orientation of the contact, which takes the strain. The learned potential PET-MAD chose each cell's endings and arrangement. Our DFT code then relaxed all but the semiconductor's middle in r²SCAN (PAW, 480 eV). A barrier joins r²SCAN's Fermi level to the bulk's HSE06 band edges through the electrostatic potential in that middle, with spin–orbit coupling in the valence edge. It and the interface energy are means of the cell's two interfaces. The interface energy is against the bulk semiconductor and the strained contact, whose strain energy is the learned potential's, at the chemical potentials given, and against the pure element for any added atoms. A relaxation has settled once its forces are under 0.12 eV/Å and the next step promises under 0.03 eV, or once they are under 0.35 eV/Å and two steps have gained under 0.03 eV.", "check_against_measurements": {"summary": "This method failed its comparison with measurements on such contacts. Against 47 published barriers of cleanly laid contacts on III–V crystals, nearly all pure metals and two on an antimony-covered face, it was 0.30 eV off (root mean square), and 0.19 eV too low on average. The difference between two contacts on one crystal was 0.22 eV off, which is worse than the 0.17 eV of predicting none, though the difference between two semiconductors under one metal did beat that. These compounds, the ordered alloys and interface energies are unchecked. So these values are this method's, and aren't known to be a real contact's.", "properties": {}}, "notes": ["arsenic's chemical potential is against its layers as r²SCAN relaxed them, which lie much further apart than in grey arsenic", "every interface is clean and at 0 K; the search lets the outer 3 to 4 Å of each crystal mix, which for a reactive metal can take up most or all of the contact, as that may be only 11 Å thick", "the search is short and can miss the lowest arrangement, and the barriers have no image lowering or band bending", "the k-mesh is shifted to leave out the zone's centre, so states at a band's very edge aren't sampled; a negative barrier means that the Fermi level lies in the band, and its size is rough", "VASP supplied the band edges' small steps from the k-mesh to the true extrema, and the spin–orbit shift"], "electron_barrier_eV": 0.62, "hole_barrier_eV": 0.6, "hse06_band_gap_eV": 1.23, "interface_energy_J_per_m2": 0.58, "values_are": "means over the cells", "cells_without_a_result": 0, "barrier_standard_error_eV": 0.1, "barrier_standard_error_is": "from these cells' scatter", "chemical_potentials_against_the_elements_eV": {"Ga": -0.45, "As": -0.45, "Ta": -0.98, "Pd": -0.33}, "cells": [{"contact_face": "(001)", "contact_strains_percent": [3.0, 3.0], "area_angstrom2": 64.3, "formula": "As32Ga36Pd48Ta12", "electron_barrier_eV": 0.52, "hole_barrier_eV": 0.71, "interface_energy_J_per_m2": 0.37, "depth_of_the_deepest_atom_whose_bonding_differs_from_the_bulks_angstrom": 4.4, "k_mesh": [4, 4, 1], "largest_force_eV_per_angstrom": 0.079, "relaxation_settled": true, "thickest_mixed_layer_angstrom": 0.4, "contact_atoms": 60, "contact_atoms_over_3.6_angstrom_from_the_semiconductors": 32, "structure_from_the_learned_potential": {"lattice_angstrom": [[8.019, 0.0, 0.0], [0.0, 8.019, 0.0], [3.974, 3.964, 38.031]], "species": ["Ta", "Ta", "Pd", "Pd", "Pd", "Pd", "Ta", "Ta", "Pd", "Pd", "Pd", "Pd", "Pd", "Pd", "Pd", "Pd", "Ga", "Ga", "Ga", "Ga", "Pd", "Pd", "As", "As", "As", "As", "Ga", "Ga", "Ga", "Ga", "As", "As", "As", "As", "Ga", "Ga", "Ga", "Ga", "As", "As", "As", "As", "Ga", "Ga", "Ga", "Ga", "As", "As", "As", "As", "Ga", "Ga", "Ga", "Ga", "As", "As", "As", "As", "Ga", "Ga", "Ga", "Ga", "As", "As", "As", "As", "Ga", "Ga", "Ga", "Ga", "As", "As", "As", "As", "Ga", "Ga", "Ga", "Ga", "As", "As", "As", "As", "Pd", "Pd", "Ga", "Ga", "Ga", "Ga", "Pd", "Pd", "Pd", "Pd", "Pd", "Pd", "Pd", "Pd", "Ta", "Ta", "Pd", "Pd", "Pd", "Pd", "Ta", "Ta", "Pd", "Pd", "Pd", "Pd", "Pd", "Pd", "Pd", "Pd", "Pd", "Pd", "Pd", "Pd", "Ta", "Ta", "Ta", "Ta", "Pd", "Pd", "Pd", "Pd", "Pd", "Pd", "Pd", "Pd"], "cartesian_positions_angstrom": [[0.005, 4.053, -13.724], [4.017, 4.049, -13.723], [2.01, 6.08, -13.703], [6.022, 6.079, -13.703], [6.02, 2.009, -13.696], [2.013, 2.008, -13.696], [4.016, 0.044, -13.708], [0.008, 0.041, -13.707], [2.011, 4.039, -11.9], [6.022, 4.039, -11.899], [4.017, 6.07, -11.848], [0.008, 6.071, -11.844], [0.008, 2.023, -11.823], [4.017, 2.025, -11.82], [6.021, 8.047, -11.755], [2.013, 8.047, -11.754], [6.026, 2.096, -10.138], [2.011, 2.098, -10.137], [2.014, 5.913, -10.121], [6.022, 5.912, -10.12], [0.004, 4.106, -9.802], [4.015, 4.112, -9.802], [2.008, 8.003, -8.721], [6.018, 8.002, -8.721], [2.008, 3.905, -8.334], [6.018, 3.902, -8.333], [4.013, 8.023, -7.261], [0.003, 8.023, -7.261], [4.012, 4.02, -6.907], [0.002, 4.02, -6.908], [4.011, 6.098, -5.685], [4.01, 1.931, -5.685], [8.02, 6.097, -5.685], [8.02, 1.931, -5.685], [6.015, 2.005, -4.253], [6.015, 6.015, -4.253], [2.005, 2.005, -4.253], [2.005, 6.015, -4.253], [6.015, 4.01, -2.835], [6.015, 0.0, -2.835], [2.005, 4.01, -2.835], [2.005, 0.0, -2.835], [0.0, 0.0, -1.418], [0.0, 4.01, -1.418], [4.01, 0.0, -1.418], [4.01, 4.01, -1.418], [0.0, 2.005, 0.0], [0.0, 6.015, 0.0], [4.01, 2.005, 0.0], [4.01, 6.015, 0.0], [2.005, 6.015, 1.418], [2.005, 2.005, 1.418], [6.015, 6.015, 1.418], [6.015, 2.005, 1.418], [2.005, 0.0, 2.835], [2.005, 4.01, 2.835], [6.015, 0.0, 2.835], [6.015, 4.01, 2.835], [4.01, 4.01, 4.253], [4.01, 0.0, 4.253], [8.019, 4.01, 4.253], [8.019, 0.0, 4.253], [4.008, 6.014, 5.657], [4.008, 2.004, 5.657], [8.019, 6.014, 5.697], [8.019, 2.004, 5.697], [5.987, 6.019, 7.089], [5.987, 2.009, 7.089], [2.03, 6.017, 7.091], [2.03, 2.007, 7.092], [5.92, 0.003, 8.522], [5.92, 4.013, 8.522], [2.09, 8.021, 8.524], [2.09, 4.012, 8.524], [8.011, 8.023, 9.727], [8.011, 4.014, 9.727], [4.005, 0.002, 10.109], [4.005, 4.011, 10.109], [0.042, 2.007, 11.159], [0.037, 6.017, 11.161], [4.008, 6.015, 11.571], [4.01, 2.005, 11.571], [7.962, 4.009, 12.644], [7.962, 0.001, 12.644], [6.116, 2.007, 12.955], [6.113, 6.016, 12.956], [1.887, 6.015, 12.964], [1.888, 2.005, 12.965], [3.986, 2.002, 14.58], [3.986, 6.012, 14.582], [1.993, 4.008, 14.662], [1.993, 8.017, 14.662], [5.969, 8.018, 14.672], [5.969, 4.009, 14.673], [7.994, 6.012, 14.738], [7.994, 2.003, 14.74], [3.978, 0.002, 16.537], [3.978, 4.009, 16.537], [2.012, 2.002, 16.528], [2.01, 6.011, 16.528], [5.952, 6.012, 16.531], [5.951, 2.002, 16.531], [7.987, 4.011, 16.56], [7.986, 8.018, 16.56], [3.981, 6.012, 18.5], [3.981, 2.0, 18.502], [7.992, 6.012, 18.485], [7.992, 2.0, 18.484], [5.986, 8.016, 18.492], [5.986, 4.006, 18.492], [1.975, 8.016, 18.491], [1.975, 4.006, 18.491], [3.98, 8.013, 20.436], [3.98, 4.005, 20.431], [7.99, 8.014, 20.43], [7.99, 4.004, 20.425], [1.972, 2.002, 20.432], [1.974, 6.014, 20.432], [5.985, 2.002, 20.433], [5.984, 6.014, 20.433], [1.975, 8.012, 22.379], [1.976, 4.005, 22.363], [5.988, 8.012, 22.379], [5.988, 4.005, 22.363], [3.981, 1.998, 22.371], [3.982, 6.01, 22.375], [7.991, 1.998, 22.372], [7.991, 6.01, 22.372]]}, "structure_relaxed_in_r2scan": {"lattice_angstrom": [[8.019, 0.0, 0.0], [0.0, 8.019, 0.0], [3.974, 3.96, 37.981]], "species": ["Ta", "Ta", "Pd", "Pd", "Pd", "Pd", "Ta", "Ta", "Pd", "Pd", "Pd", "Pd", "Pd", "Pd", "Pd", "Pd", "Ga", "Ga", "Ga", "Ga", "Pd", "Pd", "As", "As", "As", "As", "Ga", "Ga", "Ga", "Ga", "As", "As", "As", "As", "Ga", "Ga", "Ga", "Ga", "As", "As", "As", "As", "Ga", "Ga", "Ga", "Ga", "As", "As", "As", "As", "Ga", "Ga", "Ga", "Ga", "As", "As", "As", "As", "Ga", "Ga", "Ga", "Ga", "As", "As", "As", "As", "Ga", "Ga", "Ga", "Ga", "As", "As", "As", "As", "Ga", "Ga", "Ga", "Ga", "As", "As", "As", "As", "Pd", "Pd", "Ga", "Ga", "Ga", "Ga", "Pd", "Pd", "Pd", "Pd", "Pd", "Pd", "Pd", "Pd", "Ta", "Ta", "Pd", "Pd", "Pd", "Pd", "Ta", "Ta", "Pd", "Pd", "Pd", "Pd", "Pd", "Pd", "Pd", "Pd", "Pd", "Pd", "Pd", "Pd", "Ta", "Ta", "Ta", "Ta", "Pd", "Pd", "Pd", "Pd", "Pd", "Pd", "Pd", "Pd"], "cartesian_positions_angstrom": [[0.006, 4.059, -13.687], [4.016, 4.058, -13.689], [2.01, 6.09, -13.67], [6.022, 6.089, -13.67], [6.02, 2.012, -13.661], [2.012, 2.011, -13.661], [4.016, 0.048, -13.666], [0.006, 0.047, -13.664], [2.011, 4.048, -11.879], [6.02, 4.048, -11.879], [4.016, 6.089, -11.807], [0.006, 6.088, -11.805], [0.006, 2.033, -11.777], [4.016, 2.033, -11.776], [6.021, 8.055, -11.732], [2.011, 8.055, -11.732], [6.022, 2.103, -10.137], [2.01, 2.104, -10.137], [2.01, 5.908, -10.112], [6.02, 5.908, -10.112], [0.005, 4.148, -9.773], [4.015, 4.152, -9.772], [2.009, 8.001, -8.733], [6.018, 8.001, -8.733], [2.01, 3.883, -8.33], [6.019, 3.881, -8.329], [4.013, 8.022, -7.279], [0.004, 8.022, -7.279], [4.014, 4.02, -6.93], [0.004, 4.021, -6.93], [4.011, 6.098, -5.687], [4.01, 1.927, -5.685], [8.02, 6.098, -5.687], [8.02, 1.927, -5.685], [6.015, 2.005, -4.253], [6.015, 6.015, -4.253], [2.005, 2.005, -4.253], [2.005, 6.015, -4.253], [6.015, 4.01, -2.835], [6.015, 0.0, -2.835], [2.005, 4.01, -2.835], [2.005, 0.0, -2.835], [0.0, 0.0, -1.418], [0.0, 4.01, -1.418], [4.01, 0.0, -1.418], [4.01, 4.01, -1.418], [0.0, 2.005, 0.0], [0.0, 6.015, 0.0], [4.01, 2.005, 0.0], [4.01, 6.015, 0.0], [2.005, 6.015, 1.418], [2.005, 2.005, 1.418], [6.015, 6.015, 1.418], [6.015, 2.005, 1.418], [2.005, 0.0, 2.835], [2.005, 4.01, 2.835], [6.015, 0.0, 2.835], [6.015, 4.01, 2.835], [4.01, 4.01, 4.253], [4.01, 0.0, 4.253], [8.019, 4.01, 4.253], [8.019, 0.0, 4.253], [4.011, 6.014, 5.653], [4.011, 2.005, 5.653], [8.021, 6.015, 5.706], [8.021, 2.005, 5.706], [5.982, 6.015, 7.109], [5.982, 2.005, 7.109], [2.041, 6.015, 7.11], [2.041, 2.005, 7.11], [5.916, 0.0, 8.539], [5.916, 4.01, 8.539], [2.1, 8.019, 8.538], [2.099, 4.01, 8.538], [8.014, 8.019, 9.758], [8.014, 4.01, 9.758], [4.007, -0.0, 10.145], [4.007, 4.009, 10.145], [0.056, 2.004, 11.164], [0.055, 6.014, 11.165], [4.013, 6.014, 11.598], [4.013, 2.005, 11.598], [7.945, 4.009, 12.636], [7.946, -0.001, 12.636], [6.129, 2.003, 12.964], [6.128, 6.013, 12.965], [1.881, 6.013, 12.977], [1.882, 2.003, 12.977], [3.985, 2.002, 14.577], [3.985, 6.012, 14.577], [1.995, 4.007, 14.634], [1.995, 8.017, 14.635], [5.96, 8.017, 14.649], [5.96, 4.007, 14.649], [7.994, 6.013, 14.737], [7.994, 2.003, 14.737], [3.979, -0.003, 16.514], [3.979, 4.007, 16.512], [2.015, 2.002, 16.516], [2.014, 6.011, 16.516], [5.95, 6.012, 16.521], [5.949, 2.002, 16.521], [7.988, 4.007, 16.538], [7.988, 8.017, 16.539], [3.979, 6.01, 18.477], [3.979, 2.003, 18.478], [7.99, 6.01, 18.47], [7.99, 2.003, 18.468], [5.987, 8.017, 18.468], [5.988, 4.006, 18.469], [1.971, 8.017, 18.466], [1.971, 4.006, 18.467], [3.98, 8.015, 20.416], [3.98, 4.007, 20.418], [7.99, 8.016, 20.418], [7.99, 4.006, 20.42], [1.974, 2.0, 20.417], [1.975, 6.013, 20.416], [5.987, 2.0, 20.416], [5.986, 6.013, 20.415], [1.977, 8.014, 22.366], [1.977, 4.008, 22.359], [5.984, 8.014, 22.366], [5.984, 4.008, 22.359], [3.98, 1.999, 22.366], [3.98, 6.016, 22.37], [7.99, 2.0, 22.368], [7.99, 6.016, 22.369]]}}, {"contact_face": "(100)", "contact_strains_percent": [3.0, 0.1], "area_angstrom2": 64.3, "formula": "As36Ga34Pd42Ta12", "electron_barrier_eV": 0.42, "hole_barrier_eV": 0.81, "interface_energy_J_per_m2": 0.58, "rough_electron_barriers_at_the_semiconductors_upper_and_lower_faces_from_the_field_in_its_middle_eV": [0.26, 0.58], "k_mesh": [4, 4, 1], "largest_force_eV_per_angstrom": 0.073, "relaxation_settled": true, "thickest_mixed_layer_angstrom": 0.5, "contact_atoms": 54, "contact_atoms_over_3.6_angstrom_from_the_semiconductors": 26, "structure_from_the_learned_potential": {"lattice_angstrom": [[8.019, 0.0, 0.0], [0.0, 8.019, 0.0], [-2.01, 2.01, 37.591]], "species": ["Pd", "Pd", "Pd", "Pd", "Pd", "Pd", "Ta", "Ta", "Ga", "Pd", "Pd", "Ta", "Pd", "Pd", "Pd", "Pd", "As", "As", "As", "As", "Ga", "Ga", "Ga", "Ga", "As", "As", "As", "As", "Ga", "Ga", "Ga", "Ga", "As", "As", "As", "As", "Ga", "Ga", "Ga", "Ga", "As", "As", "As", "As", "Ga", "Ga", "Ga", "Ga", "As", "As", "As", "As", "Ga", "Ga", "Ga", "Ga", "As", "As", "As", "As", "Ga", "Ga", "Ga", "Ga", "As", "As", "As", "As", "Ga", "Ga", "Ga", "Ga", "As", "As", "As", "As", "Ga", "Ga", "Ga", "Ga", "As", "As", "As", "As", "Pd", "Pd", "Pd", "Pd", "Pd", "Pd", "Ta", "Ga", "Ta", "Ta", "Pd", "Pd", "Pd", "Pd", "Pd", "Pd", "Pd", "Pd", "Ta", "Ta", "Pd", "Pd", "Pd", "Pd", "Pd", "Pd", "Ta", "Ta", "Pd", "Pd", "Pd", "Pd", "Pd", "Pd", "Ta", "Ta", "Pd", "Pd", "Pd", "Pd"], "cartesian_positions_angstrom": [[2.013, 4.011, -15.027], [2.013, 8.003, -15.026], [7.986, 1.997, -15.018], [4.059, 1.996, -15.018], [6.023, 3.965, -14.95], [6.024, 0.027, -14.949], [4.023, 6.007, -14.923], [8.017, 6.008, -14.924], [2.014, 2.0, -13.438], [2.011, 6.004, -13.126], [6.02, 6.003, -13.11], [6.021, 1.994, -13.051], [0.025, 0.071, -12.987], [0.022, 3.924, -12.987], [4.004, 0.069, -12.986], [4.0, 3.921, -12.985], [0.016, 6.008, -11.498], [4.004, 6.007, -11.497], [7.999, 1.999, -11.316], [4.042, 1.996, -11.314], [6.02, 6.009, -10.006], [2.01, 6.009, -10.0], [2.009, 1.999, -9.846], [6.02, 2.0, -9.828], [2.008, 4.037, -8.52], [6.016, 4.043, -8.516], [6.016, 7.976, -8.518], [2.007, 7.981, -8.519], [8.019, 4.019, -7.089], [-0.002, 8.007, -7.088], [4.014, 8.007, -7.088], [4.014, 4.019, -7.088], [4.008, 6.012, -5.668], [4.01, 2.003, -5.685], [8.022, 6.012, -5.669], [8.02, 2.003, -5.686], [6.015, 2.005, -4.253], [6.015, 6.015, -4.253], [2.005, 2.005, -4.253], [2.005, 6.015, -4.253], [6.015, 4.01, -2.835], [6.015, 0.0, -2.835], [2.005, 4.01, -2.835], [2.005, 0.0, -2.835], [0.0, 0.0, -1.418], [0.0, 4.01, -1.418], [4.01, 0.0, -1.418], [4.01, 4.01, -1.418], [0.0, 2.005, 0.0], [0.0, 6.015, 0.0], [4.01, 2.005, 0.0], [4.01, 6.015, 0.0], [2.005, 6.015, 1.418], [2.005, 2.005, 1.418], [6.015, 6.015, 1.418], [6.015, 2.005, 1.418], [2.005, 0.0, 2.835], [2.005, 4.01, 2.835], [6.015, 0.0, 2.835], [6.015, 4.01, 2.835], [4.01, 4.01, 4.253], [4.01, 0.0, 4.253], [8.019, 4.01, 4.253], [8.019, 0.0, 4.253], [4.008, 6.015, 5.684], [4.009, 2.004, 5.684], [8.018, 6.013, 5.676], [8.018, 2.006, 5.676], [1.998, 6.014, 7.086], [6.019, 6.014, 7.086], [1.997, 2.01, 7.086], [6.019, 2.011, 7.086], [6.008, 8.021, 8.52], [2.008, 8.021, 8.52], [2.01, 4.011, 8.527], [6.007, 4.011, 8.528], [-0.003, 8.02, 9.899], [-0.001, 4.011, 9.908], [4.007, 8.019, 9.928], [4.007, 4.008, 9.944], [4.01, 6.027, 11.401], [4.012, 1.99, 11.402], [-0.0, 6.011, 11.428], [0.0, 2.008, 11.427], [2.04, 5.886, 12.97], [5.978, 5.884, 12.97], [5.98, 2.132, 12.97], [2.041, 2.134, 12.971], [0.0, -0.0, 13.06], [4.011, -0.0, 13.078], [0.003, 4.01, 13.156], [4.011, 4.014, 13.456], [2.0, 0.001, 14.937], [6.015, 8.02, 14.936], [-0.0, 1.982, 14.942], [0.001, 6.037, 14.944], [4.01, 6.045, 14.994], [4.011, 1.977, 14.993], [1.941, 4.01, 15.025], [6.079, 4.01, 15.026], [0.001, 8.02, 16.885], [4.01, 8.02, 16.886], [0.001, 4.011, 16.877], [4.009, 4.011, 16.904], [2.004, 6.06, 16.882], [6.02, 6.06, 16.882], [2.003, 1.96, 16.881], [6.019, 1.96, 16.882], [6.012, 4.009, 18.782], [2.01, 4.009, 18.783], [6.014, 8.019, 18.794], [2.005, 8.019, 18.794], [0.003, 2.027, 18.795], [4.012, 2.02, 18.789], [0.002, 5.992, 18.795], [4.012, 5.998, 18.789], [4.012, 8.018, 20.717], [0.002, 8.018, 20.689], [4.012, 4.009, 20.711], [0.001, 4.008, 20.697], [6.009, 6.046, 20.698], [2.017, 6.046, 20.698], [6.008, 1.971, 20.698], [2.018, 1.97, 20.698]]}, "structure_relaxed_in_r2scan": {"lattice_angstrom": [[8.019, 0.0, 0.0], [0.0, 8.019, 0.0], [-2.008, 2.012, 37.566]], "species": ["Pd", "Pd", "Pd", "Pd", "Pd", "Pd", "Ta", "Ta", "Ga", "Pd", "Pd", "Ta", "Pd", "Pd", "Pd", "Pd", "As", "As", "As", "As", "Ga", "Ga", "Ga", "Ga", "As", "As", "As", "As", "Ga", "Ga", "Ga", "Ga", "As", "As", "As", "As", "Ga", "Ga", "Ga", "Ga", "As", "As", "As", "As", "Ga", "Ga", "Ga", "Ga", "As", "As", "As", "As", "Ga", "Ga", "Ga", "Ga", "As", "As", "As", "As", "Ga", "Ga", "Ga", "Ga", "As", "As", "As", "As", "Ga", "Ga", "Ga", "Ga", "As", "As", "As", "As", "Ga", "Ga", "Ga", "Ga", "As", "As", "As", "As", "Pd", "Pd", "Pd", "Pd", "Pd", "Pd", "Ta", "Ga", "Ta", "Ta", "Pd", "Pd", "Pd", "Pd", "Pd", "Pd", "Pd", "Pd", "Ta", "Ta", "Pd", "Pd", "Pd", "Pd", "Pd", "Pd", "Ta", "Ta", "Pd", "Pd", "Pd", "Pd", "Pd", "Pd", "Ta", "Ta", "Pd", "Pd", "Pd", "Pd"], "cartesian_positions_angstrom": [[2.01, 3.996, -15.016], [2.01, 8.02, -15.016], [7.988, 1.998, -15.016], [4.05, 1.998, -15.016], [6.019, 3.949, -14.973], [6.02, 0.047, -14.973], [4.003, 6.008, -14.932], [8.035, 6.008, -14.932], [2.009, 1.999, -13.424], [2.009, 6.008, -13.149], [6.019, 6.008, -13.165], [6.019, 1.998, -13.134], [-0.005, 0.049, -12.987], [-0.005, 3.949, -12.987], [4.024, 0.048, -12.987], [4.024, 3.948, -12.987], [0.011, 6.009, -11.496], [4.006, 6.008, -11.496], [8.015, 1.999, -11.324], [4.021, 1.998, -11.325], [6.018, 6.01, -10.019], [2.008, 6.01, -10.002], [2.008, 2.0, -9.857], [6.018, 2.001, -9.857], [2.006, 4.037, -8.509], [6.016, 4.043, -8.518], [6.016, 7.979, -8.518], [2.006, 7.984, -8.508], [8.016, 4.015, -7.095], [-0.004, 8.009, -7.095], [4.016, 8.009, -7.095], [4.016, 4.015, -7.095], [4.009, 6.013, -5.662], [4.012, 2.003, -5.675], [8.021, 6.012, -5.662], [8.019, 2.003, -5.675], [6.015, 2.005, -4.253], [6.015, 6.015, -4.253], [2.005, 2.005, -4.253], [2.005, 6.015, -4.253], [6.015, 4.01, -2.835], [6.015, 0.0, -2.835], [2.005, 4.01, -2.835], [2.005, 0.0, -2.835], [0.0, 0.0, -1.418], [0.0, 4.01, -1.418], [4.01, 0.0, -1.418], [4.01, 4.01, -1.418], [0.0, 2.005, 0.0], [0.0, 6.015, 0.0], [4.01, 2.005, 0.0], [4.01, 6.015, 0.0], [2.005, 6.015, 1.418], [2.005, 2.005, 1.418], [6.015, 6.015, 1.418], [6.015, 2.005, 1.418], [2.005, 0.0, 2.835], [2.005, 4.01, 2.835], [6.015, 0.0, 2.835], [6.015, 4.01, 2.835], [4.01, 4.01, 4.253], [4.01, 0.0, 4.253], [8.019, 4.01, 4.253], [8.019, 0.0, 4.253], [4.009, 6.014, 5.682], [4.009, 2.006, 5.682], [8.019, 6.014, 5.679], [8.019, 2.006, 5.679], [2.002, 6.013, 7.105], [6.017, 6.014, 7.105], [2.002, 2.007, 7.105], [6.017, 2.007, 7.105], [5.998, 8.02, 8.529], [2.02, 8.02, 8.529], [2.014, 4.01, 8.536], [6.004, 4.011, 8.536], [-0.001, 8.02, 9.904], [-0.001, 4.01, 9.937], [4.009, 8.019, 9.975], [4.009, 4.01, 9.976], [4.01, 6.016, 11.43], [4.01, 2.003, 11.43], [0.001, 6.03, 11.41], [0.001, 1.99, 11.41], [2.023, 5.937, 12.964], [5.997, 5.937, 12.965], [5.997, 2.083, 12.964], [2.023, 2.083, 12.965], [-0.0, 0.0, 13.076], [4.01, 0.001, 13.032], [0.0, 4.011, 13.186], [4.011, 4.01, 13.472], [2.017, 0.001, 14.935], [6.003, 8.02, 14.935], [0.0, 1.991, 14.94], [0.0, 6.03, 14.941], [4.01, 6.065, 14.968], [4.01, 1.956, 14.968], [1.948, 4.01, 15.008], [6.072, 4.01, 15.008], [0.001, 8.02, 16.872], [4.01, 8.02, 16.876], [0.0, 4.01, 16.882], [4.01, 4.01, 16.889], [2.001, 6.058, 16.866], [6.019, 6.058, 16.866], [2.001, 1.963, 16.866], [6.019, 1.963, 16.866], [6.003, 4.01, 18.768], [2.018, 4.01, 18.769], [6.027, 8.02, 18.795], [1.994, 8.02, 18.795], [0.001, 2.026, 18.78], [4.011, 2.02, 18.77], [0.001, 5.994, 18.78], [4.01, 6.0, 18.77], [4.011, 8.02, 20.689], [0.001, 8.02, 20.676], [4.011, 4.01, 20.679], [0.001, 4.01, 20.686], [6.008, 6.04, 20.678], [2.014, 6.041, 20.678], [6.008, 1.98, 20.678], [2.014, 1.979, 20.678]]}}, {"contact_face": "(110)", "contact_strains_percent": [0.1, -2.9], "area_angstrom2": 64.3, "formula": "As36Ga36Pd43Ta12", "electron_barrier_eV": 0.9, "hole_barrier_eV": 0.32, "interface_energy_J_per_m2": 0.67, "k_mesh": [4, 4, 1], "largest_force_eV_per_angstrom": 0.073, "relaxation_settled": true, "thickest_mixed_layer_angstrom": 0.6, "contact_atoms": 55, "contact_atoms_over_3.6_angstrom_from_the_semiconductors": 30, "structure_from_the_learned_potential": {"lattice_angstrom": [[-8.019, 0.0, 0.0], [-4.01, -8.019, 0.0], [-0.004, -1.398, 38.052]], "species": ["Pd", "Pd", "Pd", "Pd", "Pd", "Pd", "Ta", "Ta", "Pd", "Pd", "Pd", "Ta", "Pd", "Pd", "Pd", "Pd", "Pd", "Pd", "Ga", "Ga", "Ga", "Ga", "Pd", "As", "As", "As", "As", "Ga", "Ga", "Ga", "Ga", "As", "As", "As", "As", "Ga", "Ga", "Ga", "Ga", "As", "As", "As", "As", "Ga", "Ga", "Ga", "Ga", "As", "As", "As", "As", "Ga", "Ga", "Ga", "Ga", "As", "As", "As", "As", "Ga", "Ga", "Ga", "Ga", "As", "As", "As", "As", "Ga", "Ga", "Ga", "Ga", "As", "As", "As", "As", "Ga", "Ga", "Ga", "Ga", "As", "As", "As", "As", "Ga", "Ga", "Ga", "Ga", "As", "As", "As", "As", "Pd", "Pd", "Pd", "Pd", "Pd", "Pd", "Pd", "Pd", "Ta", "Ta", "Ta", "Pd", "Pd", "Pd", "Pd", "Pd", "Pd", "Pd", "Ta", "Ta", "Ta", "Pd", "Pd", "Pd", "Pd", "Pd", "Pd", "Pd", "Pd", "Pd", "Ta", "Ta", "Ta", "Pd", "Pd", "Pd"], "cartesian_positions_angstrom": [[-2.006, -2.013, -17.03], [-6.012, -2.014, -17.029], [-10.018, -4.687, -16.979], [-6.02, -4.687, -16.979], [-6.021, -7.359, -16.977], [-10.016, -7.358, -16.978], [-8.016, -0.687, -15.646], [-4.007, -3.339, -15.65], [-8.019, -3.338, -15.638], [-4.009, -0.688, -15.633], [-4.008, -6.022, -15.589], [-8.016, -6.024, -15.559], [-6.014, -2.01, -14.209], [-2.005, -2.012, -14.21], [-10.003, -4.675, -14.178], [-6.03, -4.673, -14.176], [-6.029, -7.369, -14.175], [-10.008, -7.368, -14.175], [-8.018, -3.46, -13.077], [-4.009, -0.556, -13.075], [-8.018, -0.191, -12.84], [-4.005, -3.83, -12.844], [-8.018, -6.021, -12.567], [-10.556, -6.02, -12.129], [-5.486, -6.02, -12.129], [-4.006, -2.082, -11.163], [-8.017, -1.943, -11.16], [-6.726, -6.018, -9.934], [-9.312, -6.021, -9.937], [-2.003, -2.011, -9.787], [-6.011, -2.009, -9.788], [-6.058, -4.08, -8.518], [-6.057, -7.957, -8.522], [-9.977, -7.956, -8.52], [-9.977, -4.084, -8.52], [-4.01, -7.952, -7.138], [-4.008, -4.083, -7.136], [-4.007, -0.022, -7.043], [-8.018, -3.991, -7.042], [-4.009, -6.018, -5.655], [-8.019, -6.017, -5.651], [-8.019, -1.959, -5.692], [-4.009, -2.056, -5.692], [-6.015, -2.005, -4.253], [-2.005, -2.005, -4.253], [-6.015, -6.015, -4.253], [-10.024, -6.015, -4.253], [-6.015, 0.0, -2.835], [-2.005, 0.0, -2.835], [-6.015, -4.01, -2.835], [-2.005, -4.01, -2.835], [-4.01, -4.01, -1.418], [-8.019, -4.01, -1.418], [0.0, 0.0, -1.418], [-4.01, 0.0, -1.418], [-4.01, -2.005, 0.0], [-8.019, -2.005, 0.0], [-4.01, -6.015, 0.0], [-8.019, -6.015, 0.0], [-10.024, -6.015, 1.418], [-6.015, -6.015, 1.418], [-6.015, -2.005, 1.418], [-2.005, -2.005, 1.418], [-2.005, -4.01, 2.835], [-6.015, -4.01, 2.835], [-6.015, 0.0, 2.835], [-2.005, 0.0, 2.835], [-8.019, -8.019, 4.253], [-4.01, -8.019, 4.253], [-4.01, -4.01, 4.253], [-8.019, -4.01, 4.253], [-8.021, -6.015, 5.676], [-4.011, -6.015, 5.678], [-4.011, -2.006, 5.66], [-8.021, -2.005, 5.67], [-2.013, -2.001, 7.081], [-6.01, -2.002, 7.081], [-10.025, -6.012, 7.1], [-6.018, -6.012, 7.101], [-6.005, -0.013, 8.516], [-2.015, -3.994, 8.514], [-2.019, -0.012, 8.516], [-6.01, -3.994, 8.516], [-8.022, -0.011, 9.908], [-8.024, -3.993, 9.917], [-4.013, -4.017, 9.946], [-4.012, 0.003, 9.957], [-4.01, -6.048, 11.361], [-8.02, -5.978, 11.373], [-4.008, -2.012, 11.435], [-8.019, -1.996, 11.458], [-6.08, -3.402, 12.686], [-1.939, -3.404, 12.688], [-1.944, -0.739, 12.703], [-6.074, -0.739, 12.705], [-6.009, -6.082, 12.787], [-10.034, -6.082, 12.787], [-4.013, -4.721, 14.066], [-8.022, -7.441, 14.08], [-4.01, -2.073, 14.088], [-8.02, -4.747, 14.095], [-4.011, -7.421, 14.128], [-8.022, -2.075, 14.147], [-5.998, -3.412, 15.489], [-2.027, -3.412, 15.49], [-5.995, -0.736, 15.507], [-2.03, -0.736, 15.508], [-6.018, -6.085, 15.526], [-10.026, -6.085, 15.525], [-8.021, -2.072, 16.86], [-8.022, -7.42, 16.846], [-4.012, -4.748, 16.825], [-4.012, -2.073, 16.912], [-4.012, -7.426, 16.891], [-8.022, -4.743, 16.874], [-2.004, -0.734, 18.287], [-10.024, -6.087, 18.288], [-6.022, -3.412, 18.261], [-2.003, -3.413, 18.262], [-6.021, -0.734, 18.287], [-6.02, -6.087, 18.289], [-8.022, -4.754, 19.666], [-4.012, -2.071, 19.665], [-4.012, -7.418, 19.733], [-4.012, -4.755, 19.644], [-8.021, -2.068, 19.657], [-8.022, -7.422, 19.685]]}, "structure_relaxed_in_r2scan": {"lattice_angstrom": [[-8.019, 0.0, 0.0], [-4.01, -8.019, 0.0], [-0.005, -1.398, 38.039]], "species": ["Pd", "Pd", "Pd", "Pd", "Pd", "Pd", "Ta", "Ta", "Pd", "Pd", "Pd", "Ta", "Pd", "Pd", "Pd", "Pd", "Pd", "Pd", "Ga", "Ga", "Ga", "Ga", "Pd", "As", "As", "As", "As", "Ga", "Ga", "Ga", "Ga", "As", "As", "As", "As", "Ga", "Ga", "Ga", "Ga", "As", "As", "As", "As", "Ga", "Ga", "Ga", "Ga", "As", "As", "As", "As", "Ga", "Ga", "Ga", "Ga", "As", "As", "As", "As", "Ga", "Ga", "Ga", "Ga", "As", "As", "As", "As", "Ga", "Ga", "Ga", "Ga", "As", "As", "As", "As", "Ga", "Ga", "Ga", "Ga", "As", "As", "As", "As", "Ga", "Ga", "Ga", "Ga", "As", "As", "As", "As", "Pd", "Pd", "Pd", "Pd", "Pd", "Pd", "Pd", "Pd", "Ta", "Ta", "Ta", "Pd", "Pd", "Pd", "Pd", "Pd", "Pd", "Pd", "Ta", "Ta", "Ta", "Pd", "Pd", "Pd", "Pd", "Pd", "Pd", "Pd", "Pd", "Pd", "Ta", "Ta", "Ta", "Pd", "Pd", "Pd"], "cartesian_positions_angstrom": [[-2.003, -2.011, -17.03], [-6.012, -2.011, -17.021], [-10.029, -4.686, -16.983], [-6.009, -4.683, -16.979], [-6.006, -7.356, -16.976], [-10.024, -7.358, -16.98], [-8.012, -0.686, -15.639], [-4.011, -3.337, -15.64], [-8.021, -3.336, -15.658], [-4.004, -0.687, -15.653], [-4.006, -6.02, -15.561], [-8.016, -6.022, -15.578], [-6.013, -2.01, -14.205], [-2.0, -2.011, -14.223], [-9.97, -4.674, -14.18], [-6.068, -4.675, -14.179], [-6.066, -7.368, -14.176], [-9.969, -7.366, -14.178], [-8.021, -3.456, -13.072], [-4.004, -0.562, -13.069], [-8.011, -0.237, -12.878], [-4.017, -3.778, -12.883], [-8.018, -6.019, -12.478], [-10.597, -6.01, -12.142], [-5.44, -6.026, -12.14], [-4.004, -2.076, -11.157], [-8.019, -1.944, -11.157], [-6.698, -6.018, -9.981], [-9.337, -6.016, -9.981], [-2.002, -2.008, -9.782], [-6.012, -2.008, -9.791], [-6.059, -4.083, -8.519], [-6.061, -7.95, -8.514], [-9.977, -7.951, -8.519], [-9.976, -4.085, -8.513], [-4.009, -7.95, -7.141], [-4.009, -4.083, -7.14], [-4.011, -0.02, -7.043], [-8.016, -3.994, -7.043], [-4.01, -6.016, -5.654], [-8.019, -6.016, -5.647], [-8.02, -1.957, -5.692], [-4.009, -2.056, -5.692], [-6.015, -2.005, -4.253], [-2.005, -2.005, -4.253], [-6.015, -6.015, -4.253], [-10.024, -6.015, -4.253], [-6.015, 0.0, -2.835], [-2.005, 0.0, -2.835], [-6.015, -4.01, -2.835], [-2.005, -4.01, -2.835], [-4.01, -4.01, -1.418], [-8.019, -4.01, -1.418], [0.0, 0.0, -1.418], [-4.01, 0.0, -1.418], [-4.01, -2.005, 0.0], [-8.019, -2.005, 0.0], [-4.01, -6.015, 0.0], [-8.019, -6.015, 0.0], [-10.024, -6.015, 1.418], [-6.015, -6.015, 1.418], [-6.015, -2.005, 1.418], [-2.005, -2.005, 1.418], [-2.005, -4.01, 2.835], [-6.015, -4.01, 2.835], [-6.015, 0.0, 2.835], [-2.005, 0.0, 2.835], [-8.019, -8.019, 4.253], [-4.01, -8.019, 4.253], [-4.01, -4.01, 4.253], [-8.019, -4.01, 4.253], [-8.022, -6.015, 5.678], [-4.01, -6.016, 5.679], [-4.011, -2.005, 5.661], [-8.02, -2.005, 5.676], [-2.017, -2.008, 7.084], [-6.006, -2.003, 7.084], [-10.026, -6.016, 7.107], [-6.016, -6.016, 7.101], [-6.016, -0.016, 8.525], [-2.009, -3.998, 8.52], [-2.024, -0.016, 8.515], [-5.999, -3.998, 8.511], [-8.036, -0.038, 9.942], [-8.008, -3.986, 9.932], [-4.006, -4.02, 9.965], [-4.017, -0.001, 9.969], [-4.012, -6.058, 11.374], [-8.02, -5.973, 11.366], [-4.012, -2.017, 11.432], [-8.022, -2.02, 11.503], [-6.044, -3.404, 12.675], [-1.971, -3.4, 12.673], [-1.977, -0.728, 12.687], [-6.056, -0.73, 12.686], [-6.016, -6.076, 12.785], [-10.025, -6.075, 12.785], [-4.02, -4.716, 14.086], [-8.013, -7.438, 14.096], [-4.01, -2.07, 14.101], [-8.032, -4.737, 14.098], [-4.001, -7.416, 14.112], [-8.021, -2.071, 14.139], [-6.011, -3.409, 15.495], [-2.018, -3.409, 15.489], [-6.007, -0.729, 15.497], [-2.01, -0.73, 15.505], [-6.014, -6.082, 15.515], [-10.029, -6.08, 15.515], [-8.022, -2.069, 16.859], [-8.022, -7.42, 16.843], [-4.013, -4.744, 16.828], [-4.014, -2.07, 16.892], [-4.013, -7.421, 16.883], [-8.019, -4.741, 16.862], [-2.007, -0.731, 18.283], [-10.022, -6.084, 18.281], [-6.019, -3.409, 18.264], [-2.007, -3.407, 18.259], [-6.015, -0.734, 18.279], [-6.021, -6.082, 18.279], [-8.023, -4.75, 19.647], [-4.011, -2.068, 19.656], [-4.013, -7.415, 19.733], [-4.011, -4.752, 19.641], [-8.021, -2.065, 19.649], [-8.021, -7.419, 19.681]]}}, {"contact_face": "(001)", "contact_strains_percent": [3.0, 3.0], "area_angstrom2": 80.4, "formula": "As35Ga42Pd57Ta15", "electron_barrier_eV": 0.65, "hole_barrier_eV": 0.58, "interface_energy_J_per_m2": 0.68, "rough_electron_barriers_at_the_semiconductors_upper_and_lower_faces_from_the_field_in_its_middle_eV": [0.77, 0.52], "depth_of_the_deepest_atom_whose_bonding_differs_from_the_bulks_angstrom": 4.2, "k_mesh": [4, 4, 1], "largest_force_eV_per_angstrom": 0.07, "relaxation_settled": true, "thickest_mixed_layer_angstrom": 0.7, "contact_atoms": 72, "contact_atoms_over_3.6_angstrom_from_the_semiconductors": 46, "structure_from_the_learned_potential": {"lattice_angstrom": [[4.01, 8.019, 0.0], [-8.019, 4.01, 0.0], [2.94, -1.87, 35.416]], "species": ["Pd", "Ta", "Ta", "Ta", "Ta", "Pd", "Pd", "Pd", "Pd", "Ta", "Pd", "Pd", "Pd", "Pd", "Pd", "Pd", "Pd", "Pd", "Pd", "Pd", "Ga", "Ga", "Ga", "Ga", "Pd", "Ga", "Ga", "As", "As", "As", "As", "As", "Ga", "Ga", "Ga", "Ga", "Ga", "As", "As", "As", "As", "As", "Ga", "Ga", "Ga", "Ga", "Ga", "As", "As", "As", "As", "As", "Ga", "Ga", "Ga", "Ga", "Ga", "As", "As", "As", "As", "As", "Ga", "Ga", "Ga", "Ga", "Ga", "As", "As", "As", "As", "As", "Ga", "Ga", "Ga", "Ga", "Ga", "As", "As", "As", "As", "As", "Ga", "Ga", "Ga", "Ga", "Ga", "As", "As", "As", "As", "As", "Pd", "Ga", "Ga", "Ga", "Ga", "Ga", "Ga", "Pd", "Pd", "Pd", "Pd", "Pd", "Pd", "Pd", "Pd", "Pd", "Pd", "Ta", "Pd", "Pd", "Ta", "Pd", "Ta", "Pd", "Ta", "Pd", "Ta", "Pd", "Pd", "Pd", "Pd", "Pd", "Pd", "Pd", "Pd", "Pd", "Pd", "Pd", "Pd", "Pd", "Pd", "Pd", "Ta", "Ta", "Ta", "Ta", "Ta", "Pd", "Pd", "Pd", "Pd", "Pd", "Pd", "Pd", "Pd", "Pd", "Pd"], "cartesian_positions_angstrom": [[-4.08, 3.914, -13.846], [-6.894, 4.363, -13.837], [-1.25, 3.56, -13.824], [-0.479, 9.134, -13.808], [-3.685, 6.75, -13.796], [-0.88, 6.35, -13.758], [2.332, 8.729, -13.753], [-3.272, 9.553, -13.75], [-6.489, 7.163, -13.744], [1.944, 5.923, -13.752], [-2.832, 2.37, -11.981], [-5.254, 5.5, -11.973], [-2.538, 5.128, -11.967], [-1.64, 10.781, -11.957], [-0.05, 1.944, -11.89], [3.503, 7.154, -11.882], [0.343, 4.756, -11.845], [-4.885, 8.332, -11.831], [-2.097, 7.945, -11.841], [0.69, 7.538, -11.801], [-3.185, 9.798, -10.184], [-1.13, 6.121, -10.158], [-0.349, 9.328, -10.224], [1.948, 6.02, -10.022], [-4.051, 3.804, -9.904], [-6.535, 6.077, -9.911], [-1.476, 1.974, -9.848], [-6.253, 3.901, -8.701], [-1.962, 7.976, -8.622], [-1.839, 4.122, -8.634], [-6.03, 8.027, -8.512], [2.015, 8.006, -8.467], [-4.05, 4.003, -7.268], [-4.015, 7.955, -7.102], [0.002, 8.079, -7.047], [0.044, 4.036, -7.022], [3.968, 7.989, -7.0], [-4.013, 2.074, -5.705], [-4.012, 5.952, -5.724], [-3.996, 9.967, -5.67], [0.002, 2.006, -5.655], [-0.006, 6.05, -5.656], [2.005, 6.015, -4.253], [-2.005, 2.005, -4.253], [-2.005, 6.015, -4.253], [-2.005, 10.024, -4.253], [-6.015, 6.015, -4.253], [2.005, 8.019, -2.835], [-2.005, 4.01, -2.835], [-2.005, 8.019, -2.835], [-6.015, 4.01, -2.835], [2.005, 4.01, -2.835], [-4.01, 8.019, -1.418], [4.01, 8.019, -1.418], [0.0, 4.01, -1.418], [0.0, 8.019, -1.418], [-4.01, 4.01, -1.418], [-4.01, 10.024, 0.0], [0.0, 2.005, 0.0], [0.0, 6.015, 0.0], [-4.01, 2.005, 0.0], [-4.01, 6.015, 0.0], [-2.005, 6.015, 1.418], [-2.005, 10.024, 1.418], [-6.015, 6.015, 1.418], [2.005, 6.015, 1.418], [-2.005, 2.005, 1.418], [-2.005, 8.019, 2.835], [-6.015, 4.01, 2.835], [2.005, 4.01, 2.835], [2.005, 8.019, 2.835], [-2.005, 4.01, 2.835], [0.0, 4.01, 4.253], [0.0, 8.019, 4.253], [-4.01, 4.01, 4.253], [-4.01, 8.019, 4.253], [0.0, 0.0, 4.253], [-0.031, 6.022, 5.643], [-3.965, 2.005, 5.672], [-4.05, 6.003, 5.694], [-3.979, 10.03, 5.669], [-0.042, 1.998, 5.711], [1.988, 6.093, 6.996], [-1.947, 9.969, 7.058], [-2.026, 6.04, 7.066], [-6.073, 5.884, 7.129], [-2.022, 2.003, 7.191], [-5.974, 8.068, 8.387], [-1.971, 8.003, 8.549], [-5.765, 3.842, 8.63], [-1.984, 4.137, 8.653], [1.989, 7.962, 8.635], [-6.589, 5.921, 9.813], [-4.035, 8.283, 9.878], [0.178, 4.591, 9.909], [-3.838, 11.321, 9.891], [-0.091, 7.718, 10.15], [-3.795, 5.049, 10.212], [-1.032, 2.007, 10.41], [-4.302, 9.74, 11.871], [0.827, 6.068, 11.884], [-1.928, 6.453, 11.893], [-4.692, 6.886, 11.888], [-2.403, 3.646, 11.93], [-1.521, 9.28, 11.937], [1.252, 8.904, 11.96], [-5.237, 4.044, 11.984], [0.444, 3.305, 12.086], [0.043, 0.468, 12.103], [-3.128, 8.086, 13.792], [2.139, 4.515, 13.787], [-3.546, 5.275, 13.803], [-3.968, 2.467, 13.839], [-0.327, 7.664, 13.809], [-0.752, 4.912, 13.844], [-2.754, 10.841, 13.863], [2.45, 7.267, 13.884], [-1.176, 2.085, 13.881], [-6.306, 5.675, 13.893], [0.86, 6.07, 15.791], [-1.534, 9.268, 15.797], [0.067, 0.467, 15.797], [-2.351, 3.685, 15.801], [-4.735, 6.885, 15.781], [1.257, 8.879, 15.803], [-5.142, 4.07, 15.799], [0.479, 3.291, 15.779], [-1.947, 6.485, 15.782], [-4.343, 9.676, 15.806], [2.472, 7.272, 17.732], [-3.95, 2.467, 17.74], [-6.346, 5.684, 17.727], [-0.743, 4.882, 17.733], [-3.142, 8.078, 17.739], [-2.743, 10.881, 17.734], [-1.138, 2.074, 17.733], [-3.543, 5.289, 17.736], [2.071, 4.476, 17.739], [-0.347, 7.679, 17.736], [-4.348, 9.673, 19.694], [1.258, 8.87, 19.664], [-5.147, 4.077, 19.677], [0.472, 3.278, 19.666], [-1.941, 6.49, 19.694], [0.077, 0.445, 19.669], [-2.346, 3.686, 19.675], [-4.742, 6.887, 19.685], [0.865, 6.077, 19.682], [-1.547, 9.28, 19.691]]}, "structure_relaxed_in_r2scan": {"lattice_angstrom": [[4.01, 8.019, 0.0], [-8.019, 4.01, 0.0], [2.94, -1.864, 35.369]], "species": ["Pd", "Ta", "Ta", "Ta", "Ta", "Pd", "Pd", "Pd", "Pd", "Ta", "Pd", "Pd", "Pd", "Pd", "Pd", "Pd", "Pd", "Pd", "Pd", "Pd", "Ga", "Ga", "Ga", "Ga", "Pd", "Ga", "Ga", "As", "As", "As", "As", "As", "Ga", "Ga", "Ga", "Ga", "Ga", "As", "As", "As", "As", "As", "Ga", "Ga", "Ga", "Ga", "Ga", "As", "As", "As", "As", "As", "Ga", "Ga", "Ga", "Ga", "Ga", "As", "As", "As", "As", "As", "Ga", "Ga", "Ga", "Ga", "Ga", "As", "As", "As", "As", "As", "Ga", "Ga", "Ga", "Ga", "Ga", "As", "As", "As", "As", "As", "Ga", "Ga", "Ga", "Ga", "Ga", "As", "As", "As", "As", "As", "Pd", "Ga", "Ga", "Ga", "Ga", "Ga", "Ga", "Pd", "Pd", "Pd", "Pd", "Pd", "Pd", "Pd", "Pd", "Pd", "Pd", "Ta", "Pd", "Pd", "Ta", "Pd", "Ta", "Pd", "Ta", "Pd", "Ta", "Pd", "Pd", "Pd", "Pd", "Pd", "Pd", "Pd", "Pd", "Pd", "Pd", "Pd", "Pd", "Pd", "Pd", "Pd", "Ta", "Ta", "Ta", "Ta", "Ta", "Pd", "Pd", "Pd", "Pd", "Pd", "Pd", "Pd", "Pd", "Pd", "Pd"], "cartesian_positions_angstrom": [[-4.078, 3.918, -13.804], [-6.904, 4.356, -13.818], [-1.25, 3.537, -13.791], [-0.487, 9.125, -13.782], [-3.689, 6.746, -13.753], [-0.881, 6.347, -13.718], [2.331, 8.7, -13.745], [-3.261, 9.535, -13.726], [-6.489, 7.164, -13.718], [1.942, 5.919, -13.744], [-2.84, 2.35, -11.974], [-5.252, 5.495, -11.942], [-2.536, 5.116, -11.916], [-1.646, 10.779, -11.923], [-0.063, 1.919, -11.889], [3.509, 7.124, -11.889], [0.335, 4.751, -11.845], [-4.862, 8.321, -11.822], [-2.099, 7.93, -11.8], [0.689, 7.543, -11.802], [-3.249, 9.805, -10.152], [-1.098, 6.103, -10.132], [-0.341, 9.343, -10.219], [1.921, 6.02, -9.991], [-4.054, 3.804, -9.916], [-6.555, 6.144, -9.924], [-1.433, 1.984, -9.825], [-6.238, 3.94, -8.717], [-1.977, 7.987, -8.627], [-1.852, 4.127, -8.618], [-6.036, 8.058, -8.481], [2.022, 7.995, -8.451], [-4.061, 4.011, -7.273], [-4.009, 7.943, -7.11], [0.008, 8.092, -7.065], [0.042, 4.045, -7.007], [3.975, 7.983, -7.003], [-4.013, 2.08, -5.7], [-4.014, 5.951, -5.711], [-3.992, 9.958, -5.67], [0.002, 2.005, -5.652], [-0.011, 6.066, -5.654], [2.005, 6.015, -4.253], [-2.005, 2.005, -4.253], [-2.005, 6.015, -4.253], [-2.005, 10.024, -4.253], [-6.015, 6.015, -4.253], [2.005, 8.019, -2.835], [-2.005, 4.01, -2.835], [-2.005, 8.019, -2.835], [-6.015, 4.01, -2.835], [2.005, 4.01, -2.835], [-4.01, 8.019, -1.418], [4.01, 8.019, -1.418], [0.0, 4.01, -1.418], [0.0, 8.019, -1.418], [-4.01, 4.01, -1.418], [-4.01, 10.024, 0.0], [0.0, 2.005, 0.0], [0.0, 6.015, 0.0], [-4.01, 2.005, 0.0], [-4.01, 6.015, 0.0], [-2.005, 6.015, 1.418], [-2.005, 10.024, 1.418], [-6.015, 6.015, 1.418], [2.005, 6.015, 1.418], [-2.005, 2.005, 1.418], [-2.005, 8.019, 2.835], [-6.015, 4.01, 2.835], [2.005, 4.01, 2.835], [2.005, 8.019, 2.835], [-2.005, 4.01, 2.835], [0.0, 4.01, 4.253], [0.0, 8.019, 4.253], [-4.01, 4.01, 4.253], [-4.01, 8.019, 4.253], [0.0, 0.0, 4.253], [-0.024, 6.02, 5.629], [-3.962, 2.011, 5.655], [-4.058, 6.004, 5.697], [-3.96, 10.044, 5.673], [-0.035, 2.0, 5.714], [1.994, 6.114, 6.984], [-1.916, 9.986, 7.076], [-2.013, 6.045, 7.051], [-6.077, 5.906, 7.169], [-2.038, 2.005, 7.195], [-5.931, 8.102, 8.372], [-1.959, 8.012, 8.518], [-5.729, 3.863, 8.698], [-1.958, 4.138, 8.632], [1.968, 7.968, 8.63], [-6.692, 5.93, 9.788], [-3.991, 8.228, 9.892], [0.213, 4.568, 9.885], [-3.861, 11.297, 9.892], [-0.129, 7.719, 10.192], [-3.728, 5.082, 10.245], [-1.095, 2.005, 10.457], [-4.323, 9.72, 11.883], [0.831, 6.047, 11.89], [-1.932, 6.437, 11.899], [-4.722, 6.859, 11.887], [-2.414, 3.628, 11.938], [-1.529, 9.27, 11.93], [1.24, 8.883, 11.962], [-5.238, 4.024, 11.93], [0.433, 3.301, 12.07], [0.046, 0.469, 12.09], [-3.149, 8.081, 13.765], [2.13, 4.49, 13.793], [-3.557, 5.256, 13.791], [-3.978, 2.463, 13.813], [-0.342, 7.652, 13.802], [-0.734, 4.888, 13.838], [-2.742, 10.839, 13.842], [2.462, 7.246, 13.843], [-1.196, 2.08, 13.877], [-6.301, 5.669, 13.871], [0.862, 6.063, 15.776], [-1.538, 9.265, 15.782], [0.064, 0.458, 15.787], [-2.353, 3.678, 15.789], [-4.733, 6.877, 15.774], [1.251, 8.866, 15.788], [-5.146, 4.064, 15.789], [0.472, 3.27, 15.772], [-1.951, 6.481, 15.771], [-4.339, 9.674, 15.794], [2.465, 7.266, 17.719], [-3.946, 2.461, 17.732], [-6.348, 5.679, 17.722], [-0.744, 4.873, 17.72], [-3.14, 8.076, 17.726], [-2.742, 10.871, 17.712], [-1.146, 2.066, 17.718], [-3.548, 5.284, 17.716], [2.072, 4.472, 17.708], [-0.346, 7.663, 17.71], [-4.357, 9.67, 19.676], [1.264, 8.868, 19.654], [-5.15, 4.075, 19.665], [0.471, 3.27, 19.66], [-1.944, 6.486, 19.685], [0.066, 0.442, 19.655], [-2.344, 3.685, 19.664], [-4.745, 6.887, 19.672], [0.861, 6.066, 19.674], [-1.543, 9.272, 19.671]]}}], "notes_on_the_results": {"notes": ["the chemical potentials given are in the middle of the range that the two crystals allow; the search could add or remove atoms at those, as if from a reservoir, and the interface energy includes what that gained; had the two crystals been their only source, with pure elements left over, the same cells would give about 1.1 J/m², or less if those elements reacted in turn", "the calculated gap is 0.2 to 0.4 eV narrower than the measured one"]}, "run_times": ["structure search with the learned potential PET-MAD, 4 runs (124 to 149 atoms): 611 to 945 s each on 16 vCPUs (AMD EPYC).", "r²SCAN relaxation in our DFT code, 4 runs (124 to 149 atoms): 136 to 223 s each on 16 vCPUs (AMD EPYC).", "r²SCAN single point in our DFT code (128 atoms): 1,263 s on 16 vCPUs (AMD EPYC).", "r²SCAN single point in our DFT code, 2 runs (124 to 127 atoms): 283 to 297 s each on 16 vCPUs (AMD EPYC).", "r²SCAN single point in our DFT code (149 atoms): 569 s on 60 vCPUs (AMD EPYC)."]}